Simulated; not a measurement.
{"formula": "Ca2Pt3Al", "space_group": "R-3m", "property": "Bader charges", "method": {"name": "r²SCAN, with Bader's analysis of the density", "program": "our DFT code", "known_error": "In our tests on over 100 crystals, our DFT code's and VASP's mean charges of an element differed by 0.01 e in the median, and by about 0.3 e at most, in perchlorates, where our DFT code's match a calculation with all the electrons."}, "notes": ["A Bader charge is not an oxidation state: in a salt it's usually smaller, and in an alloy it also counts how the atoms share the space.", "Our own script averages the atoms' charges, and gives any maximum of the density on a bond between two like atoms of a non-metal or metalloid to those atoms.", "Electrons between the atoms, as in an electride, count as an atom's unless the density has a maximum there.", "The values leave out spin–orbit coupling."], "values": {"mean_charges_e": {"Ca": 1.38, "Pt": -1.5, "Al": 1.75}, "mean_basin_volumes_Å3": {"Ca": 12.7, "Pt": 25.9, "Al": 7.8}}, "structure": {"cell": {"a": 5.611, "c": 12.193}, "sites": [["Ca", "6c", 0, 0, 0.3748], ["Pt", "9d", 0.5, 0, 0.5], ["Al", "3a", 0, 0, 0]], "relaxed_in": "r²SCAN", "starting_structure": "a calculated one from the Alexandria database"}, "ground_state": {"method": "r²SCAN", "program": "our DFT code", "energy_above_hull_meV_per_atom": 0, "magnetic_order": "none"}, "run_times": {"this_property": ["Our DFT code, r²SCAN single point with Bader charges (6 atoms, 784 k-points): 12 s on 4 vCPUs (AMD EPYC)."]}}